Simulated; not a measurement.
{"formula": "C2H2BrN3", "space_group": "Pbca", "property": "spin–orbit splittings at the band edges", "method": {"name": "r²SCAN with spin–orbit coupling", "program": "dft", "known_error": "In our tests on 11 semiconductors with no atom heavier than tellurium, r²SCAN's split-off energies were typically 5% under the measured ones (in Carrier and Wei, arXiv:cond-mat/0403409), while its gaps are usually too narrow, and its spin splittings have had only one test against measurement (Sakano et al., arXiv:1205.3005)."}, "notes": ["The bands, and so the gap, were made self-consistent with spin–orbit coupling, with no atom moved.", "The crystal has an inversion, which with time reversal keeps every level twofold, so no band's spins are split.", "The remaining notes are on the crystal's structure and ground state.", "In a crystal of molecules, the gap in r²SCAN+rVV10 was typically 35 to 45% narrower than by G₀W₀ in our tests."], "values": {"r²SCAN_gap_without_the_coupling_eV": 4.94, "r²SCAN_gap_with_the_coupling_eV": 4.93, "valence_top_at": "Γ", "conduction_bottom_at": "Γ", "valence_spin_splitting_meV": 0, "valence_spin_splitting_coefficient_α_eV_Å": 0, "conduction_spin_splitting_meV": 0, "conduction_spin_splitting_coefficient_α_eV_Å": 0}, "structure": {"cell": {"a": 7.872, "b": 9.873, "c": 10.443}, "sites": [["C", "8c", 0.1398, 0.1027, 0.3858], ["C", "8c", 0.2206, 0.5471, 0.5478], ["H", "8c", 0.1503, 0.5469, 0.6365], ["H", "8c", 0.2446, 0.1667, 1.0025], ["N", "8c", 0.1422, 0.5306, 0.8788], ["N", "8c", 0.2221, 0.1565, 0.4871], ["N", "8c", 0.2335, 0.564, 0.9843], ["Br", "8c", 0.0312, 0.2107, 0.2643]], "relaxed_in": "r²SCAN+rVV10", "starting_structure": "a measured one from the Crystallography Open Database"}, "ground_state": {"method": "r²SCAN+rVV10", "program": "dft", "energy_above_hull_meV_per_atom": 294, "magnetic_order": "none"}, "notes_on_the_results": {"notes": ["Without the coupling, neither edge is a threefold level that lies clear of the other bands, so no split-off energy is given.", "The remaining notes are on the crystal's structure and ground state.", "Its volume ends 6% smaller than in the measured structure from which it began. The calculation leaves out thermal and zero-point expansion."]}, "run_times": {"this_property": ["r²SCAN single point, 2 runs (64 atoms): 17 s (3×3×3 k-mesh) and 28 s (54 k-points) on 16 vCPUs (Intel Xeon).", "r²SCAN single point with band energies, 2 runs (64 atoms, 3×3×3 k-mesh): 16 s (bands at 4 k-points) and 57 s (bands at 47 k-points) on 16 vCPUs (Intel Xeon).", "r²SCAN+SOC single point with band energies (64 atoms, 3×3×3 k-mesh, with a search for the band edges over many further k-points): 66 s on 16 vCPUs (Intel Xeon).", "Together these used 49 vCPU-minutes."]}}